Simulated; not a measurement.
{"series": "Core levels after adsorption of substituted benzenes on Ru(0001), with a quarter layer of O in hcp hollows (2×2)", "what_changes": "the substituent", "about": "These values are gathered from the members' own records, and the series may have further members that aren't given here. A pair of members is compared in the methods that have both. The methods disagree on it if two put it in opposite orders, each by more than any stated margin, and it's otherwise too close to tell if one is within that margin. Signs are counted likewise. A percentage is null where the mean size is within the margin. Agreement between methods doesn't show that they're right.", "quantities": [{"quantity": "C 1s binding energy from the Fermi level, in eV", "methods_and_checks": ["Plane-wave PAW DFT in VASP 6.6.1, as the difference of total energies with and without a core hole, corrected on a surface for the hole's periodic images. Each functional takes the same structure, which r²SCAN+rVV10 in our DFT code relaxed, mostly from a learned potential's proposal. Each element's binding energies are tied to one measured line, so the functionals' agreement on their size shows little, and it's their changes between members that test them. The runs have a frozen core, and on our test molecules r²SCAN's 2p shifts of Al, Si, P and S were on average 6 to 7% larger than all-electron PySCF's, by up to 0.6 eV, and some metals' were off by as large a share or more. A small shift whose initial- and final-state parts nearly cancel can be off by a larger one. A member with unlike atoms of an element gives the sort that its note names. Unless the quantity names an element, that atom can be of another element from one member to the next, as the one that binds comes first. Outside metals each face has its own zero, its vacuum level, so a change of binding energy between faces includes that of their potentials, and spectra wouldn't show it as it stands. Members can differ in their site and coverage, and their own records have the known errors."], "members": [{"member": "C6H6", "note": "1s of C in C6H6, bonded to H and 2 C, and to Ru of the surface; its sort is unchecked against measurements", "r²SCAN": 284.15, "RPBE": 284.16, "PBEsol": 284.24}, {"member": "aniline", "note": "1s of C in aniline, bonded to 2 C and N; its sort is unchecked against measurements", "r²SCAN": 285.43, "RPBE": 285.37, "PBEsol": 285.42}, {"member": "PhSH", "note": "1s of C in PhSH, bonded to 2 C and S; its sort is unchecked against measurements", "r²SCAN": 284.75, "RPBE": 284.71, "PBEsol": 284.78}, {"member": "benzaldehyde", "note": "1s of C in benzaldehyde, bonded to H and 2 C, and to Ru of the surface; its sort is unchecked against measurements", "r²SCAN": 283.91, "RPBE": 283.95, "PBEsol": 284.05}], "agreement": {"margin": 0.1, "all methods": {"on_each_member's_sign": {"agree": 4, "disagree": 0}, "on_each_pair's_order": {"agree": 6, "disagree": 0}}, "RPBE against r²SCAN": {"on_each_member's_sign": {"agree": 4, "disagree": 0}, "on_each_pair's_order": {"agree": 6, "disagree": 0}, "mean_difference": -0.0125, "mean_absolute_difference_as_percent_of_the_mean_size": 0.0, "mean_absolute_difference_in_changes_between_members_as_percent_of_their_mean_size": 6.8}, "PBEsol against r²SCAN": {"on_each_member's_sign": {"agree": 4, "disagree": 0}, "on_each_pair's_order": {"agree": 6, "disagree": 0}, "mean_difference": 0.0625, "mean_absolute_difference_as_percent_of_the_mean_size": 0.0, "mean_absolute_difference_in_changes_between_members_as_percent_of_their_mean_size": 9.9}}}, {"quantity": "shift of the named atom's line from the free molecule's, in eV", "methods_and_checks": ["Plane-wave PAW DFT in VASP 6.6.1, as the difference of total energies with and without a core hole, corrected on a surface for the hole's periodic images. Each functional takes the same structure, which r²SCAN+rVV10 in our DFT code relaxed, mostly from a learned potential's proposal. Each element's binding energies are tied to one measured line, so the functionals' agreement on their size shows little, and it's their changes between members that test them. The runs have a frozen core, and on our test molecules r²SCAN's 2p shifts of Al, Si, P and S were on average 6 to 7% larger than all-electron PySCF's, by up to 0.6 eV, and some metals' were off by as large a share or more. A small shift whose initial- and final-state parts nearly cancel can be off by a larger one. A member with unlike atoms of an element gives the sort that its note names. Unless the quantity names an element, that atom can be of another element from one member to the next, as the one that binds comes first. Outside metals each face has its own zero, its vacuum level, so a change of binding energy between faces includes that of their potentials, and spectra wouldn't show it as it stands. Members can differ in their site and coverage, and their own records have the known errors."], "members": [{"member": "C6H6", "note": "1s of C in C6H6, bonded to H and 2 C, and to Ru of the surface; counted from free C6H6's C bonded to H and 2 C; its sort is unchecked against measurements", "r²SCAN": -0.96, "RPBE": -1.05, "PBEsol": -0.86}, {"member": "aniline", "note": "1s of N in aniline, bonded to 2 H and C, and to Ru of the surface; counted from free aniline's N bonded to 2 H and C; its sort is unchecked against measurements", "r²SCAN": -0.13, "RPBE": -0.22, "PBEsol": -0.07}, {"member": "PhSH", "note": "2p3/2 of S in PhSH, bonded to H and C, and to Ru of the surface; counted from free PhSH's S bonded to H and C; its sort is unchecked against measurements", "r²SCAN": -0.66, "RPBE": -0.78, "PBEsol": -0.62}, {"member": "benzaldehyde", "note": "1s of O in benzaldehyde, bonded to C, and to Ru of the surface; counted from free benzaldehyde's O bonded to C; its sort is unchecked against measurements", "r²SCAN": -1.87, "RPBE": -1.92, "PBEsol": -1.67}], "agreement": {"margin": 0.1, "all methods": {"on_each_member's_sign": {"agree": 3, "disagree": 0, "too_close_to_tell": 1}, "on_each_pair's_order": {"agree": 6, "disagree": 0}}, "RPBE against r²SCAN": {"on_each_member's_sign": {"agree": 4, "disagree": 0}, "on_each_pair's_order": {"agree": 6, "disagree": 0}, "mean_difference": -0.0875, "mean_absolute_difference_as_percent_of_the_mean_size": 9.7, "mean_absolute_difference_in_changes_between_members_as_percent_of_their_mean_size": 3.8}, "PBEsol against r²SCAN": {"on_each_member's_sign": {"agree": 3, "disagree": 0, "too_close_to_tell": 1}, "on_each_pair's_order": {"agree": 6, "disagree": 0}, "mean_difference": 0.1, "mean_absolute_difference_as_percent_of_the_mean_size": 11.0, "mean_absolute_difference_in_changes_between_members_as_percent_of_their_mean_size": 9.4}}}, {"quantity": "shift from the substrate's own line, of a surface atom that the species has changed, in eV", "methods_and_checks": ["Plane-wave PAW DFT in VASP 6.6.1, as the difference of total energies with and without a core hole, corrected on a surface for the hole's periodic images. Each functional takes the same structure, which r²SCAN+rVV10 in our DFT code relaxed, mostly from a learned potential's proposal. Each element's binding energies are tied to one measured line, so the functionals' agreement on their size shows little, and it's their changes between members that test them. The runs have a frozen core, and on our test molecules r²SCAN's 2p shifts of Al, Si, P and S were on average 6 to 7% larger than all-electron PySCF's, by up to 0.6 eV, and some metals' were off by as large a share or more. A small shift whose initial- and final-state parts nearly cancel can be off by a larger one. A member with unlike atoms of an element gives the sort that its note names. Unless the quantity names an element, that atom can be of another element from one member to the next, as the one that binds comes first. Outside metals each face has its own zero, its vacuum level, so a change of binding energy between faces includes that of their potentials, and spectra wouldn't show it as it stands. Members can differ in their site and coverage, and their own records have the known errors."], "members": [{"member": "C6H6", "note": "3d5/2 of surface Ru bonded to O and 9 Ru, and to 2 C of the species; its sort is unchecked against measurements", "r²SCAN": 0.07, "RPBE": 0.08, "PBEsol": 0.09}, {"member": "aniline", "note": "3d5/2 of surface Ru bonded to 9 Ru, and to N of the species; its sort is unchecked against measurements", "r²SCAN": -0.31, "RPBE": -0.29, "PBEsol": -0.26}, {"member": "PhSH", "note": "3d5/2 of surface Ru bonded to 9 Ru, and to S of the species; its sort is unchecked against measurements", "r²SCAN": -0.36, "RPBE": -0.33, "PBEsol": -0.31}, {"member": "benzaldehyde", "note": "3d5/2 of surface Ru bonded to 9 Ru, and to O of the species; its sort is unchecked against measurements", "r²SCAN": -0.08, "RPBE": -0.06, "PBEsol": -0.04}], "agreement": {"margin": 0.1, "all methods": {"on_each_member's_sign": {"agree": 2, "disagree": 0, "too_close_to_tell": 2}, "on_each_pair's_order": {"agree": 5, "disagree": 0, "too_close_to_tell": 1}}, "RPBE against r²SCAN": {"on_each_member's_sign": {"agree": 2, "disagree": 0, "too_close_to_tell": 2}, "on_each_pair's_order": {"agree": 5, "disagree": 0, "too_close_to_tell": 1}, "mean_difference": 0.02, "mean_absolute_difference_as_percent_of_the_mean_size": 9.8, "mean_absolute_difference_in_changes_between_members_as_percent_of_their_mean_size": 3.9}, "PBEsol against r²SCAN": {"on_each_member's_sign": {"agree": 2, "disagree": 0, "too_close_to_tell": 2}, "on_each_pair's_order": {"agree": 5, "disagree": 0, "too_close_to_tell": 1}, "mean_difference": 0.04, "mean_absolute_difference_as_percent_of_the_mean_size": 19.5, "mean_absolute_difference_in_changes_between_members_as_percent_of_their_mean_size": 6.6}}}]}